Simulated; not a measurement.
{"formula": "TlCl", "space_group": "Pm-3m", "property": "Bader charges", "method": {"name": "r²SCAN+rVV10, with Bader's analysis of the density", "program": "our DFT code", "known_error": "In our tests on over 100 crystals, our DFT code's and VASP's mean charges of an element differed by 0.01 e in the median, and by about 0.3 e at most, in perchlorates, where our DFT code's match a calculation with all the electrons."}, "notes": ["A Bader charge is not an oxidation state: in a salt it's usually smaller, and in an alloy it also counts how the atoms share the space.", "Our own script averages the atoms' charges, and gives any maximum of the density on a bond between two like atoms of a non-metal or metalloid to those atoms.", "The values leave out spin–orbit coupling.", "The remaining notes are on the crystal's structure and ground state.", "Without spin–orbit coupling, the gap in r²SCAN+rVV10 of a halide of Tl or Pb is typically about 10% too narrow.", "With spin–orbit coupling a gap in r²SCAN+rVV10 is usually too narrow, so it needn't be nearer the real one than the gap without."], "structure": {"cell": {"a": 3.794}, "sites": [["Tl", "1a", 0, 0, 0], ["Cl", "1b", 0.5, 0.5, 0.5]], "relaxed_in": "r²SCAN+rVV10", "starting_structure": "a measured one from the Crystallography Open Database"}, "values": {"mean_charges_e": {"Tl": 0.73, "Cl": -0.73}, "mean_basin_volumes_Å3": {"Tl": 27.3, "Cl": 27.3}}, "ground_state": {"method": "r²SCAN+rVV10", "program": "our DFT code", "energy_above_hull_meV_per_atom": 0, "magnetic_order": "none"}, "run_times": {"this_property": ["Our DFT code, r²SCAN+rVV10 single point with Bader charges (2 atoms, 686 k-points): 3 s on 4 vCPUs (AMD EPYC)."]}}